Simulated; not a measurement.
{"material": "BaPt2Cd4", "space_group": "P4_2/mnm (136)", "method": "Plane-wave PAW DFT in our DFT code, on a perfect, fully ordered crystal, which may really be disordered, or stable only at another pressure or temperature. The main method, r²SCAN, relaxed it at 0 K within its space group, and searched its primitive cell for a lower electronic or magnetic state. Its Fermi surface is in r²SCAN, PBEsol, LAK (the meta-GGA of Lebeda, Aschebrock and Kümmel), HSE06 and r²SCAN with spin–orbit coupling, all from that structure and any moments, with no further search. Spin–orbit coupling is left out unless it's named. The interpolated bands were cut into sheets at a row of energies, for a thermal mean at 295 K, and Chambers's formula was summed over the electrons' semiclassical orbits on them, without magnetic breakdown. Except in any section on phonons, the scattering isn't calculated. Every state is assumed to have either the same mean free path λ or the same relaxation time, whose size then cancels from the weak-field Hall coefficient. In r²SCAN, PBEsol, LAK, HSE06 and r²SCAN with spin–orbit coupling the sheets are the program's coarser ones, since the run with the usual ones failed. The Hall tensors for assumed scattering in r²SCAN, PBEsol, LAK, HSE06 and r²SCAN with spin–orbit coupling, at 295 K, and any bands' parts of them, come instead from further runs, in which our own code summed the weak-field limit of Chambers's formula over the sheets' triangles, with no orbits. Those sheets were cut at the usual accuracy, though in r²SCAN, PBEsol and HSE06 without the program's optional refinement.", "definitions": "The Hall tensor R is that of E = (R B) × J, and is negative for electrons. Its mean is a third of its trace. The Hall density is 1/|eR|, from that mean, and counts the carriers only for a single round pocket. ρλ is the resistivity times an equal path, and its mean is that of the mean conductivity. The Hall mobility is the size of the mean R over the mean resistivity, so in an anisotropic metal it mixes directions. It's left out where the anisotropy is extreme, or puts it above the mobility for every choice of axes. The ballistic conductance is per area of the named plane. x lies along a, y in the plane of a and b, and z at right angles to both.", "tests": "Our tests, as shares of a Hall tensor's largest component (or of 0.5e-10 m³/C, if that is more), for assumed scattering: in the main method, finer meshes and sheets moved about 4,000 metals' tensors at 0 K by a median 0.3%, about one in 100 by over 10%, and the worst by 56%. Our own sum over the triangles stands in for the orbits where the usual sheets failed, where ρλ differs over tenfold between directions, or where the tensors at 0 and 295 K lie very far apart. In PBEsol, VASP with BoltzTraP2 repeated 131 cells of up to 8 atoms within a median 2.5% for equal paths and 5% for equal times, though a tenth were over about 20% off, and the worst 73%. The finer settings moved the mean transverse magnetoresistance at 100 T nm by a median 0.3% of itself and up to 20%, where it's over 0.001%. HSE06's k-mesh is twice as coarse as the others', and neither it nor the phonons' meshes were tested.", "lab_check": "Our Hall coefficients missed their lab check, which was fixed beforehand for equal paths. In 15 nonmagnetic compounds at room temperature, two of them silicides and none an aluminide, the main method's differed from the measured ones by a median 59%, with one sign wrong, and 5 of 14 elements' signs were wrong too. For equal times the compounds' differed by 57%, with no sign wrong. With the phonons' own scattering they differed by 39%, with no sign wrong, in the 14 that gave a value. Most of the measurements are of films or were read off figures, and three doubtful ones were left out. Other studies of three of our worst misses, which we looked for only afterwards, differ from those used by up to tenfold and lie nearer to ours, so these figures may overstate our errors up to twofold.", "doubts": ["Some of these results are doubtful; see the notes after them."], "with_the_phonons'_scattering": "Its phonons weren't calculated, so its stability is unchecked too.", "Hall_coefficient_at_295_K_for_assumed_scattering_1e-10_m3_C": {"r²SCAN": {"equal_mean_free_paths": {"field along a": 0.925, "field along c": 0.25, "mean": 0.7}, "equal_relaxation_times": {"field along a": 1.87, "field along c": 4.15, "mean": 2.63}}, "PBEsol": {"equal_mean_free_paths": {"field along a": 0.819, "field along c": 0.366, "mean": 0.668}, "equal_relaxation_times": {"field along a": 1.78, "field along c": 4.21, "mean": 2.59}}, "LAK": {"equal_mean_free_paths": {"field along a": 0.94, "field along c": 0.22, "mean": 0.7}, "equal_relaxation_times": {"field along a": 1.93, "field along c": 4.36, "mean": 2.74}}, "HSE06": {"equal_mean_free_paths": {"field along a": 0.811, "field along c": 0.183, "mean": 0.602}, "equal_relaxation_times": {"field along a": 1.66, "field along c": 4.04, "mean": 2.45}}, "r²SCAN with spin–orbit coupling": {"equal_mean_free_paths": {"field along a": 0.979, "field along c": 0.138, "mean": 0.698}, "equal_relaxation_times": {"field along a": 1.55, "field along c": 4.73, "mean": 2.61}}}, "its_mean_for_equal_paths": {"sign": "All 5 methods with a value have it positive, though they share that assumption.", "range_across_methods_1e-10_m3_C": 0.098, "as_percent_of_their_mean_size": 15.0}, "from_that_mean": {"r²SCAN": {"sign": "as of holes", "Hall_density_1e22_per_cm3": 8.92, "Hall_density_per_atom": 2.02, "Hall_mobility_for_each_nm_of_path_cm2_V_s": 0.397}, "PBEsol": {"sign": "as of holes", "Hall_density_1e22_per_cm3": 9.34, "Hall_density_per_atom": 2.12, "Hall_mobility_for_each_nm_of_path_cm2_V_s": 0.385}, "LAK": {"sign": "as of holes", "Hall_density_1e22_per_cm3": 8.92, "Hall_density_per_atom": 2.02, "Hall_mobility_for_each_nm_of_path_cm2_V_s": 0.391}, "HSE06": {"sign": "as of holes", "Hall_density_1e22_per_cm3": 10.4, "Hall_density_per_atom": 2.35, "Hall_mobility_for_each_nm_of_path_cm2_V_s": 0.34}, "r²SCAN with spin–orbit coupling": {"sign": "as of holes", "Hall_density_1e22_per_cm3": 8.94, "Hall_density_per_atom": 2.03, "Hall_mobility_for_each_nm_of_path_cm2_V_s": 0.369}}, "by_band_in_r²SCAN_for_equal_paths": {"about": "The bands near the Fermi level, upwards in energy, but for those with next to no part. Two that a screw axis sticks together on a face of the zone count as one.", "bands": [{"percent_of_the_conductivity": 4.4, "part_of_the_mean_Hall_coefficient_1e-10_m3_C": 1.93}, {"percent_of_the_conductivity": 53.8, "part_of_the_mean_Hall_coefficient_1e-10_m3_C": -0.211}, {"percent_of_the_conductivity": 37.8, "part_of_the_mean_Hall_coefficient_1e-10_m3_C": -0.083}, {"percent_of_the_conductivity": 4.1, "part_of_the_mean_Hall_coefficient_1e-10_m3_C": -0.939}]}, "magnetoresistance": {"about": "The rise of the resistivity in a field, in % and to no finer than 0.001, for equal paths. It depends only on the field times the path. A mean is over fields and currents along x, y and z. These values have no lab check.", "transverse_mean": {"r²SCAN": {"100 T nm": 3.9, "1000 T nm": 73.0}, "PBEsol": {"100 T nm": 3.9, "1000 T nm": 73.0}, "LAK": {"100 T nm": 3.9, "1000 T nm": 73.0}, "HSE06": {"100 T nm": 4.1, "1000 T nm": 76.0}, "r²SCAN with spin–orbit coupling": {"100 T nm": 5.3, "1000 T nm": 110.0}}, "longitudinal_mean": {"r²SCAN": {"100 T nm": 1.4, "1000 T nm": 24.0}, "PBEsol": {"100 T nm": 1.4, "1000 T nm": 25.0}, "LAK": {"100 T nm": 1.3, "1000 T nm": 24.0}, "HSE06": {"100 T nm": 1.5, "1000 T nm": 26.0}, "r²SCAN with spin–orbit coupling": {"100 T nm": 1.0, "1000 T nm": 18.0}}, "in_r²SCAN_at_100_T_nm": {"field along x": {"current along x": 1.8, "current along y": 6.0, "current along z": 2.3}, "field along y": {"current along x": 6.0, "current along y": 1.8, "current along z": 2.3}, "field along z": {"current along x": 3.6, "current along y": 3.6, "current along z": 0.63}}}, "Fermi_surface": {"r²SCAN": {"rho_lambda_1e-16_ohm_m2": {"along a": 21.0, "along c": 13.3, "mean": 17.6}, "mean_speed_1e5_m_s": 8.19, "ballistic_conductance_1e15_S_m2": {"(001)": 0.475, "(100)": 0.366, "(110)": 0.378, "(101)": 0.482, "(111)": 0.474}}, "PBEsol": {"rho_lambda_1e-16_ohm_m2": {"along a": 20.5, "along c": 13.2, "mean": 17.3}, "mean_speed_1e5_m_s": 7.74, "ballistic_conductance_1e15_S_m2": {"(001)": 0.479, "(100)": 0.374, "(110)": 0.386, "(101)": 0.487, "(111)": 0.48}}, "LAK": {"rho_lambda_1e-16_ohm_m2": {"along a": 21.5, "along c": 13.4, "mean": 17.9}, "mean_speed_1e5_m_s": 8.18, "ballistic_conductance_1e15_S_m2": {"(001)": 0.471, "(100)": 0.359, "(110)": 0.371, "(101)": 0.476, "(111)": 0.468}}, "HSE06": {"rho_lambda_1e-16_ohm_m2": {"along a": 21.6, "along c": 13.0, "mean": 17.7}, "mean_speed_1e5_m_s": 9.36, "ballistic_conductance_1e15_S_m2": {"(001)": 0.481, "(100)": 0.358, "(110)": 0.369, "(101)": 0.486, "(111)": 0.477}}, "r²SCAN with spin–orbit coupling": {"rho_lambda_1e-16_ohm_m2": {"along a": 23.9, "along c": 13.4, "mean": 18.9}, "mean_speed_1e5_m_s": 7.58, "ballistic_conductance_1e15_S_m2": {"(001)": 0.465, "(100)": 0.328, "(110)": 0.339, "(101)": 0.462, "(111)": 0.452}}}, "at_0_K": {"Hall_coefficient_1e-10_m3_C": {"r²SCAN": {"equal_mean_free_paths": {"field along a": 0.929, "field along c": 0.218, "mean": 0.692}, "equal_relaxation_times": {"field along a": 1.83, "field along c": 4.22, "mean": 2.62}}}, "largest_change_of_a_component_with_finer_meshes_and_sheets_in_r²SCAN": {"equal_mean_free_paths": {"1e-10_m3_C": 0.001, "percent_of_the_largest_component": 0.1}, "equal_relaxation_times": {"1e-10_m3_C": 0.007, "percent_of_the_largest_component": 0.2}}}, "copper_calculated_likewise": {"Hall_coefficient_at_295_K_1e-10_m3_C": {"with_the_phonons'_scattering": {"r²SCAN": -0.399, "PBEsol": -0.389, "RPBE": -0.477}, "equal_mean_free_paths": {"r²SCAN": -0.357, "PBEsol": -0.358, "LAK": -0.35, "HSE06": -0.375}, "equal_relaxation_times": {"r²SCAN": -0.452, "PBEsol": -0.453, "LAK": -0.444, "HSE06": -0.472}}, "transverse_magnetoresistance_at_100_T_nm_percent": {"r²SCAN": 0.027, "PBEsol": 0.027, "LAK": 0.027, "HSE06": 0.028}}, "structure_in_r²SCAN": {"conventional_cell": {"lengths_A": [8.4453, 8.4453, 4.4552], "angles_deg": [90.0, 90.0, 90.0]}, "primitive_vectors_A": [[8.4453, 0.0, 0.0], [0.0, 8.4453, 0.0], [0.0, 0.0, 4.4552]], "fractional_sites": [["Ba", 0.0, 0.0, 0.0], ["Ba", 0.5, 0.5, 0.5], ["Pt", 0.2788, 0.2788, 0.0], ["Pt", 0.7212, 0.7212, 0.0], ["Pt", 0.2212, 0.7788, 0.5], ["Pt", 0.7788, 0.2212, 0.5], ["Cd", 0.1585, 0.5888, 0.0], ["Cd", 0.8415, 0.4112, 0.0], ["Cd", 0.9112, 0.6585, 0.5], ["Cd", 0.0888, 0.3415, 0.5], ["Cd", 0.3415, 0.0888, 0.5], ["Cd", 0.6585, 0.9112, 0.5], ["Cd", 0.5888, 0.1585, 0.0], ["Cd", 0.4112, 0.8415, 0.0]]}, "notes_on_the_results": {"doubts": ["In HSE06 the program warned of a possible lower state, with a gap or unpaired spins, though true metals can get that warning too. None was searched for.", "In r²SCAN its bands' parts of the mean Hall coefficient for equal paths nearly cancel, so unequal scattering could change even its sign."]}, "run_times": ["r²SCAN relaxation of the crystal, with a search for lower electronic states, in our DFT code (14 atoms): 246 s on 32 vCPUs (Intel Xeon).", "r²SCAN Fermi sheets at 295 K, with their orbits in a magnetic field, in our DFT code, in which at least one calculation stopped for want of memory: 133 s on 16 vCPUs (AMD EPYC 9755).", "r²SCAN Fermi sheets at 295 K, with their orbits in a magnetic field, in our DFT code (14 atoms): 141 s on 16 vCPUs (AMD EPYC).", "r²SCAN Fermi sheets at 0 K, with their orbits in a magnetic field, in our DFT code, 2 runs (14 atoms): 117 to 138 s each on 16 vCPUs (AMD EPYC, Intel Xeon).", "PBEsol Fermi sheets at 295 K, with their orbits in a magnetic field, in our DFT code, in which at least one calculation stopped for want of memory: 87 s on 16 vCPUs (AMD EPYC).", "PBEsol Fermi sheets at 295 K, with their orbits in a magnetic field, in our DFT code (14 atoms): 241 s on 16 vCPUs (Intel Xeon).", "LAK Fermi sheets at 295 K, with their orbits in a magnetic field, in our DFT code, in which at least one calculation stopped for want of memory: 176 s on 16 vCPUs (Intel Xeon).", "LAK Fermi sheets at 295 K, with their orbits in a magnetic field, in our DFT code (14 atoms): 118 s on 16 vCPUs (AMD EPYC).", "HSE06 Fermi sheets at 295 K, with their orbits in a magnetic field, in our DFT code, in which at least one calculation stopped for want of memory: 557 s on 16 vCPUs (Intel Xeon).", "HSE06 Fermi sheets at 295 K, with their orbits in a magnetic field, in our DFT code (14 atoms): 115 s on 16 vCPUs (Intel Xeon).", "r²SCAN with spin–orbit coupling Fermi sheets at 295 K, with their orbits in a magnetic field, in our DFT code, in which at least one calculation stopped for want of memory: 431 s on 16 vCPUs (AMD EPYC).", "r²SCAN with spin–orbit coupling Fermi sheets at 295 K, with their orbits in a magnetic field, in our DFT code (14 atoms): 330 s on 16 vCPUs (Intel Xeon).", "r²SCAN Fermi sheets at 295 K, for the sum over their triangles, in our DFT code (14 atoms): 109 s on 16 vCPUs (Intel Xeon).", "PBEsol Fermi sheets at 295 K, for the sum over their triangles, in our DFT code (14 atoms): 50 s on 16 vCPUs (AMD EPYC).", "LAK Fermi sheets at 295 K, for the sum over their triangles, in our DFT code, 2 runs (14 atoms): 77 to 567 s each on 16 vCPUs (AMD EPYC).", "HSE06 Fermi sheets at 295 K, for the sum over their triangles, in our DFT code (14 atoms): 121 s on 16 vCPUs (AMD EPYC).", "r²SCAN with spin–orbit coupling Fermi sheets at 295 K, for the sum over their triangles, in our DFT code (14 atoms): 234 s on 16 vCPUs (AMD EPYC).", "r²SCAN with spin–orbit coupling Fermi sheets at 295 K, for the sum over their triangles, in our DFT code, in which at least one calculation stopped for want of memory: 304 s on 16 vCPUs (Intel Xeon).", "r²SCAN with spin–orbit coupling Fermi sheets at 295 K, for the sum over their triangles, in our DFT code (14 atoms): 2,162 s on 32 vCPUs (Intel Xeon)."]}